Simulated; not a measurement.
{"formula": "TlPSeS2", "space_group": "Immm", "property": "band gap", "method": {"name": "HSE06, without phonons or spin–orbit coupling, but for the values that name the coupling", "program": "dft", "known_error": "In our tests on 150 semiconductors to which it gave 1 to 4 eV, HSE06 missed the measured gap by 0.3 eV on average, and was up to about 1 eV too narrow in ionic ones."}, "notes": ["The change that spin–orbit coupling makes to the gap is from HSE06 made self-consistent with it.", "Coordinates of k are in the reciprocal axes of the conventional cell."], "structure": {"cell": {"a": 6.935, "b": 7.837, "c": 9.277}, "sites": [["Tl", "4g", 0, 0.2619, 0], ["P", "4i", 0, 0, 0.331], ["Se", "4h", 0, 0.2147, 0.5], ["S", "8m", 0.2427, 0, 0.2183]], "relaxed_in": "r²SCAN+rVV10", "starting_structure": "a calculated one, made by putting other elements into a structure from the Materials Project or the Crystallography Open Database and relaxing it with the learned potential PET-OMat"}, "values": {"band_gap_eV": 2.15, "gap_type": "direct", "valence_top_at": "Γ", "conduction_bottom_at": "Γ", "least_direct_gap_eV": 2.15, "band_gap_with_spin_orbit_eV": 2.15, "least_direct_gap_with_spin_orbit_eV": 2.15}, "ground_state": {"method": "r²SCAN+rVV10", "program": "dft", "energy_above_hull_meV_per_atom": 7, "band_gap_eV": 1.49, "band_gap_with_spin_orbit_eV": 1.49, "magnetic_order": "none"}, "notes_on_the_results": {"notes": ["The conduction bands are as low at the zone-boundary point k = (0, 0.5, 0.5), to within 0.01 eV.", "The remaining notes are on the crystal's structure and ground state.", "The crystal's strongest bonds, judged by their lengths, formed chains before its relaxation, and now form a three-dimensional network."]}, "run_times": {"this_property": ["HSE06 single point (10 atoms, 4×4×4 k-mesh): 13 s on 16 vCPUs (AMD EPYC).", "HSE06 single point with band energies (10 atoms, 16 k-points, bands at 1 k-point): 5 s on 16 vCPUs (AMD EPYC).", "HSE06+SOC single point with band energies (10 atoms, 16 k-points, bands at 1 k-point): 57 s on 16 vCPUs (Intel Xeon).", "Together these used 20 vCPU-minutes."]}}